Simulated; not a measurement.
{"material": "amorphous La₂Hf₂O₇", "defect": "O vacancy", "method": "These results are calculated by density functional theory, in the hybrid HSE06 unless a key names another functional. The film is modelled by 6 periodic cells, with no surface, which were chosen from 8 for a low energy and a wide gap. First the learned potential PET-MAD-S 1.6 quenched them from the melt at about 80 K/ps, with springs to keep hot anions from pairing. r²SCAN then aged each by keeping whichever of over 100 local disturbances lowered it, and r²SCAN+rVV10 relaxed it to zero stress. Plain r²SCAN then relaxed its atoms once more. Each site is a random O atom of a cell. The film only relaxes about the defect, and isn't melted or annealed with it. The search can move the defect by a bond or more, and to another place at each charge. Our plane-wave PAW DFT code relaxed each charge at fixed volume and spin, first in r²SCAN (500 eV) from distorted starts and from the neighbouring charges' structures, and then in HSE06 (450 eV) from the best of those, at Γ. Spin–orbit coupling and zero-point motion are left out. Charged cells have Kumagai and Oba's correction, and vertical levels that of Gake et al., both in our own code, with the film's dielectric constants from perturbation theory in r²SCAN, at Γ in one to three of its cells.", "known_error": "In our tests, mostly on vacancies, H and main-group guests in oxides and nitrides, a site's thermodynamic level in HSE06 moved by 0.05 eV in VASP at the same structures (root mean square), by 0.2 in a cell four times as large, and by 0.2 with 60% more starts, which moved a mean of six sites by 0.1. Most hardly moved, and a few by 1 eV or more. Those starts moved HSE06's vertical levels by 0.4 eV, and formation energies in both HSE06 and r²SCAN by 0.2, apart from two sites in Si₃N₄. Where we compared them, HSE06's gaps of such cells lay from about 1.5 eV under measured ones (SiO₂ and AlN) to about 1 over (Nb₂O₅), so whether a level near an edge is in a real film's gap isn't settled.", "check_against_measurements": "In HSE06, eleven vertical levels in amorphous oxides were 0.9 eV from measured absorption, photoemission and detrapping energies (root mean square), which misses our bar of 0.6, though an absorption also has the attraction that these leave out. The error in a change was 1.2 eV, against 2.1 for predicting none. HSE06's thermodynamic levels in two silicate glasses failed against redox potentials in melts: under 80% of pairs were in order, and changes were worse than predicting none. A melt compensates each charge and these cells don't, and the errors follow the defect's charge, by about 1 eV for each unit.", "definitions": "A level is the Fermi level at which two relaxed charges are equal in energy, whatever barrier lies between them. A vertical level keeps the atoms of its first charge, and has no attraction between electron and hole. Each method's edges are its own highest filled and lowest empty levels of the same cell with nothing added. They can be tail states, and they and the film's own traps can lie on the miscoordinated atoms that a fast quench leaves. U is the level at which a charge gains an electron less that at which it loses one. It is given only at sites where every carrier is on or beside the defect, so its mean needn't be the difference of the mean levels. A carrier counts as spread if under about half of it lies in a sphere of 15 atoms' volume. So small a cell can't hold a shallow, hydrogen-like state. A state with no unpaired electron is spin-restricted. Each method has its own state of each charge, which is the lowest that it found, except that one with a spread carrier has to be 0.7 eV lower to count, and one with a carrier trapped elsewhere 0.5 eV. Charges that weren't tried can be lower, as the film itself can trap further carriers. A bond is any contact within 0.45 Å of the covalent radii's sum that no third atom bridges at over 80°. Formation energies have the Fermi level at the method's own valence edge, and exchange atoms with O₂ molecules. They leave out what the glass itself gained, where undoing the defect shows a gain. That as first relaxed is of the vacancy where it was made, with no search. An atom's spin or share is that in its Voronoi cell.", "charges_tried": ["+2", "+1", "0", "−1", "−2"], "site": "3 of 6", "place_angstrom": [11.13, 9.45, 9.7], "bonds_of_the_O_that_was_there_in_r2scan": "Hf at 2.03, La at 2.40, La at 2.68 Å", "the_host_cells_atoms_by_number_of_bonds_in_r2scan": {"Hf": {"5": 3, "6": 16, "7": 1}, "La": {"5": 1, "6": 3, "7": 7, "8": 8, "9": 1}, "O": {"3": 20, "4": 47, "5": 3}}, "structure_before_relaxing_made_from_the_r2scan_host": {"lattice_angstrom": [[11.878, 0.213, 0.035], [0.215, 11.761, 0.107], [0.031, 0.102, 11.601]], "positions_angstrom": {"Hf1": [8.32, 0.22, 1.72], "Hf2": [8.9, 5.42, 9.93], "Hf3": [9.6, 3.2, 1.26], "Hf4": [8.86, 8.99, 3.37], "Hf5": [3.09, 10.81, 6.84], "Hf6": [11.25, 7.83, 5.2], "Hf7": [8.63, 0.11, 5.78], "Hf8": [8.34, 3.37, 7.38], "Hf9": [8.2, 1.29, 10.08], "Hf10": [3.01, 11.13, 1.53], "Hf11": [10.87, 5.51, 7.36], "Hf12": [6.69, 7.65, 9.82], "Hf13": [4.72, 1.98, 1.8], "Hf14": [6.96, 2.97, 3.93], "Hf15": [0.87, 2.73, 1.65], "Hf16": [2.46, 3.64, 7.59], "Hf17": [12.36, 8.85, 8.2], "Hf18": [5.81, 8.55, 2.03], "Hf19": [3.46, 4.99, 1.31], "Hf20": [4.3, 4.86, 4.51], "La21": [11.92, 11.23, 11.11], "La22": [5.7, 1.19, 7.35], "La23": [5.98, 11.13, 4.28], "La24": [7.05, 5.65, 1.49], "La25": [11.6, 6.52, 1.8], "La26": [3.09, 8.28, 11.35], "La27": [5.18, 4.05, 9.68], "La28": [0.02, 12.08, 7.2], "La29": [9.1, 9.24, 11.42], "La30": [11.3, 2.83, 9.51], "La31": [7.27, 6.34, 5.54], "La32": [2.79, 1.07, 9.82], "La33": [2.66, 8.25, 4.17], "La34": [1.42, 5.57, 10.1], "La35": [-1.32, 3.19, 4.52], "La36": [8.71, 8.99, 7.62], "La37": [4.11, 7.35, 7.68], "La38": [5.72, 10.82, 10.55], "La39": [2.62, 1.7, 4.64], "La40": [11.44, -0.19, 3.33], "O41": [7.03, 1.4, 5.2], "O42": [1.76, 3.27, 9.64], "O43": [10.84, 7.6, 7.4], "O44": [2.39, 10.52, -0.37], "O45": [8.33, 1.93, 0.34], "O46": [7.36, 10.03, 2.22], "O47": [9.73, 1.57, 2.54], "O48": [10.02, 0.65, 9.77], "O49": [0.94, 5.0, 7.61], "O50": [10.21, 10.87, 1.39], "O51": [0.65, 0.71, 9.46], "O52": [1.02, 7.27, 0.22], "O53": [3.57, 5.73, 11.05], "O54": [6.6, 7.38, 7.77], "O55": [8.24, 3.83, 5.38], "O56": [6.61, 1.35, 2.47], "O57": [8.28, 1.33, 7.6], "O58": [9.63, 7.95, 1.83], "O59": [4.84, 8.41, 9.79], "O60": [9.13, 5.0, 0.32], "O61": [3.68, 9.11, 6.22], "O62": [1.93, 9.9, 2.62], "O63": [4.82, 9.22, 3.61], "O64": [3.64, 5.18, 8.39], "O65": [3.09, 3.83, 5.69], "O66": [1.45, 10.37, 8.0], "O67": [6.83, 5.65, 10.36], "O68": [10.8, 9.4, 4.0], "O69": [7.43, 9.58, 9.54], "O70": [8.7, 3.3, 9.53], "O71": [5.19, 3.88, 1.0], "O72": [4.59, 9.8, 0.91], "O73": [10.36, 1.11, 5.24], "O74": [10.9, 5.29, 9.55], "O75": [10.77, 5.75, 5.37], "O76": [11.31, 2.68, 0.22], "O77": [8.23, 3.85, 2.61], "O78": [10.13, 10.65, 6.89], "O79": [1.21, 0.68, 1.27], "O80": [7.32, 10.61, 6.35], "O81": [3.87, 0.41, 2.86], "O82": [4.89, 2.86, 3.86], "O83": [4.78, 6.4, 5.62], "O84": [0.61, 7.05, 3.71], "O85": [8.97, 8.03, 5.23], "O86": [3.12, 5.68, 3.22], "O87": [3.99, 2.48, 8.36], "O88": [1.44, 4.62, 0.89], "O89": [6.41, 3.6, 7.66], "O90": [7.94, 11.42, 11.49], "O91": [1.64, 11.42, 5.45], "O92": [8.78, 5.41, 7.77], "O93": [8.81, 7.41, 9.81], "O94": [6.26, 4.95, 3.9], "O95": [1.96, 7.69, 9.03], "O96": [2.93, 2.95, 2.04], "O97": [4.73, 6.87, 1.54], "O98": [4.23, 11.32, 8.5], "O99": [11.12, 4.16, 2.37], "O100": [0.59, 2.06, 3.55], "O101": [10.52, 3.43, 7.15], "O102": [0.98, 8.34, 6.09], "O103": [6.22, 1.19, 9.64], "O104": [4.39, 12.73, 11.95], "O105": [6.98, 8.09, 11.87], "O106": [1.58, 1.91, 6.97], "O107": [7.24, 7.52, 3.21], "O108": [8.74, 11.14, 3.92], "O109": [4.19, 0.26, 5.72]}}, "gap_in_hse06_ev": 5.34, "gap_in_r2scan_ev": 4.25, "levels": [{"charges": "+2/+1", "above_valence_edge_in_hse06_ev": 4.01, "below_conduction_edge_in_hse06_ev": 1.33, "above_valence_edge_in_r2scan_ev": 3.18}, {"charges": "+1/0", "above_valence_edge_in_hse06_ev": 4.19, "below_conduction_edge_in_hse06_ev": 1.16, "above_valence_edge_in_r2scan_ev": 3.43}, {"charges": "0/−1", "above_valence_edge_in_hse06_ev": 4.63, "below_conduction_edge_in_hse06_ev": 0.71, "above_valence_edge_in_r2scan_ev": 3.78}, {"charges": "−1/−2", "above_valence_edge_in_hse06_ev": 4.92, "below_conduction_edge_in_hse06_ev": 0.42, "above_valence_edge_in_r2scan_ev": 4.15}], "vertical_levels": [{"from_charge": "+2", "to_charge": "+1", "above_valence_edge_in_hse06_ev": 5.09, "below_conduction_edge_in_hse06_ev": 0.25}, {"from_charge": "+1", "to_charge": "+2", "above_valence_edge_in_hse06_ev": 2.66, "below_conduction_edge_in_hse06_ev": 2.69}, {"from_charge": "+1", "to_charge": "0", "above_valence_edge_in_hse06_ev": 5.1, "below_conduction_edge_in_hse06_ev": 0.24}, {"from_charge": "0", "to_charge": "+1", "above_valence_edge_in_hse06_ev": 3.04, "below_conduction_edge_in_hse06_ev": 2.3}, {"from_charge": "0", "to_charge": "−1", "above_valence_edge_in_hse06_ev": 5.27, "below_conduction_edge_in_hse06_ev": 0.07}, {"from_charge": "−1", "to_charge": "0", "above_valence_edge_in_hse06_ev": 3.94, "below_conduction_edge_in_hse06_ev": 1.4}, {"from_charge": "−1", "to_charge": "−2", "above_valence_edge_in_hse06_ev": 5.53, "below_conduction_edge_in_hse06_ev": -0.18, "notes_on_hse06": ["Here it lies within the conduction band."]}, {"from_charge": "−2", "to_charge": "−1", "above_valence_edge_in_hse06_ev": 4.3, "below_conduction_edge_in_hse06_ev": 1.04}], "u_by_charge_in_hse06_ev": {"+1": 0.18, "0": 0.45, "−1": 0.29}, "neutral_formation_energy_as_first_relaxed_in_hse06_ev": 6.01, "neutral_formation_energy_as_first_relaxed_in_r2scan_ev": 6.66, "states_in_hse06": [{"charge": "+2", "unpaired_electrons": 0, "lowest_of_the_charges_tried_at_fermi_levels": "below 4.01 eV", "formation_energy_in_hse06_ev": -2.19, "formation_energy_in_r2scan_ev": -0.33, "correction_included_in_hse06_ev": 0.16, "O_atoms_that_moved_over_1.2_angstrom_and_may_have_moved_the_defect": 2, "unpaired_electrons_tried_in_either_method": [0], "starts": {"HSE06": 1, "r²SCAN": 17}, "largest_force_ev_per_angstrom": 0.048, "relaxed_positions_of_atoms_that_moved_over_0.15_angstrom": {"Hf5": [3.0, 10.71, 6.75], "Hf17": [12.28, 8.91, 8.67], "La21": [11.9, 11.53, 11.36], "La25": [11.77, 6.56, 1.99], "La33": [3.05, 7.99, 3.93], "La36": [8.52, 9.06, 7.57], "La40": [11.31, -0.1, 3.45], "O43": [11.26, 7.77, 7.29], "O52": [1.12, 7.11, 0.34], "O58": [9.81, 7.96, 1.9], "O61": [3.25, 8.88, 6.17], "O62": [2.34, 9.46, 2.28], "O63": [5.07, 9.19, 3.69], "O66": [-0.67, 9.31, 10.13], "O72": [4.76, 9.87, 0.88], "O76": [11.34, 2.51, 0.28], "O79": [1.15, 0.53, 1.53], "O84": [0.75, 7.19, 4.04], "O95": [1.96, 7.71, 9.19], "O97": [4.61, 6.99, 1.68], "O98": [4.12, 11.23, 8.41], "O102": [1.28, 10.22, 7.85], "O109": [4.14, 0.12, 5.68]}}, {"charge": "+1", "unpaired_electrons": 1, "carriers": "on or beside the defect", "lowest_of_the_charges_tried_at_fermi_levels": "above 4.01 eV and below 4.19 eV", "formation_energy_in_hse06_ev": 1.82, "formation_energy_in_r2scan_ev": 2.84, "correction_included_in_hse06_ev": 0.0, "O_atoms_that_moved_over_1.2_angstrom_and_may_have_moved_the_defect": 2, "atoms_with_most_spin": [{"atom": "Hf6", "spin": 0.47, "from_where_the_vacancy_was_made_angstrom": 4.8, "bonds": "O at 1.96, O at 1.99, O at 2.14, O at 2.21, O at 2.27 Å"}, {"atom": "Hf17", "spin": 0.11, "from_where_the_vacancy_was_made_angstrom": 1.8, "bonds": "O at 1.94, O at 1.95, O at 1.96, O at 2.07 Å"}], "unpaired_electrons_tried_in_either_method": [1], "starts": {"HSE06": 1, "r²SCAN": 31}, "largest_force_ev_per_angstrom": 0.017, "relaxed_positions_of_atoms_that_moved_over_0.15_angstrom": {"Hf17": [12.25, 8.9, 8.47], "La21": [11.91, 11.46, 11.28], "La25": [11.72, 6.56, 1.96], "La33": [3.02, 8.01, 3.93], "La40": [11.31, -0.09, 3.41], "O52": [1.08, 7.15, 0.31], "O61": [3.36, 8.93, 6.15], "O62": [2.33, 9.47, 2.27], "O63": [5.06, 9.21, 3.66], "O66": [-0.7, 9.3, 9.95], "O72": [4.75, 9.87, 0.86], "O79": [1.14, 0.53, 1.49], "O84": [0.76, 7.16, 3.94], "O97": [4.6, 7.0, 1.65], "O102": [1.35, 10.29, 7.89]}}, {"charge": "0", "unpaired_electrons": 0, "carriers": "on or beside the defect", "lowest_of_the_charges_tried_at_fermi_levels": "above 4.19 eV and below 4.63 eV", "formation_energy_in_hse06_ev": 6.01, "formation_energy_in_r2scan_ev": 6.27, "O_atoms_that_moved_over_1.2_angstrom_and_may_have_moved_the_defect": 1, "other_minima": [{"uncorrected_energy_over_this_in_hse06_ev": 0.46, "unpaired_electrons": 2}], "unpaired_electrons_tried_in_either_method": [0, 2], "starts": {"HSE06": 3, "r²SCAN": 46}, "largest_force_ev_per_angstrom": 0.006, "relaxed_positions_of_atoms_that_moved_over_0.15_angstrom": {"Hf13": [4.66, 2.13, 1.8], "Hf17": [12.54, 8.71, 8.01], "Hf19": [3.27, 5.29, 1.32], "La21": [11.93, 11.54, 11.35], "La26": [3.03, 8.42, 11.19], "La33": [2.57, 8.21, 3.94], "La34": [1.54, 5.51, 9.98], "La37": [4.25, 7.33, 7.61], "O52": [2.02, 7.02, 1.18], "O62": [1.85, 10.04, 2.63], "O83": [4.99, 6.24, 5.71], "O84": [0.46, 6.98, 3.64], "O86": [3.17, 5.79, 3.36], "O88": [1.34, 4.59, 0.71], "O95": [2.09, 7.64, 8.94], "O96": [2.88, 3.12, 2.11], "O102": [1.01, 8.23, 5.98]}}, {"charge": "−1", "unpaired_electrons": 1, "carriers": "on or beside the defect", "lowest_of_the_charges_tried_at_fermi_levels": "above 4.63 eV and below 4.92 eV", "formation_energy_in_hse06_ev": 10.64, "formation_energy_in_r2scan_ev": 10.06, "correction_included_in_hse06_ev": 0.09, "O_atoms_that_moved_over_1.2_angstrom_and_may_have_moved_the_defect": 1, "atoms_with_most_spin": [{"atom": "Hf17", "spin": 0.15, "from_where_the_vacancy_was_made_angstrom": 2.2, "bonds": "O at 1.94, O at 1.96, O at 2.06, O at 2.12 Å"}, {"atom": "La25", "spin": 0.14, "from_where_the_vacancy_was_made_angstrom": 4.6, "bonds": "O at 2.20, O at 2.41, O at 2.47, O at 2.49, O at 2.52 Å"}, {"atom": "La29", "spin": 0.1, "from_where_the_vacancy_was_made_angstrom": 2.7, "bonds": "O at 2.38, O at 2.41, O at 2.46, O at 2.50, O at 2.58, O at 2.62, O at 3.06 Å"}], "unpaired_electrons_tried_in_either_method": [1], "starts": {"HSE06": 1, "r²SCAN": 37}, "largest_force_ev_per_angstrom": 0.006, "relaxed_positions_of_atoms_that_moved_over_0.15_angstrom": {"Hf13": [4.66, 2.14, 1.8], "Hf17": [12.5, 8.74, 8.08], "Hf19": [3.28, 5.3, 1.36], "La21": [11.93, 11.37, 11.23], "La26": [3.0, 8.38, 11.22], "La33": [2.55, 8.21, 3.92], "O52": [2.1, 7.06, 1.35], "O62": [1.82, 10.1, 2.63], "O63": [4.73, 9.3, 3.52], "O79": [1.3, 0.79, 1.08], "O83": [5.0, 6.21, 5.78], "O86": [3.2, 5.77, 3.42], "O88": [1.34, 4.64, 0.75], "O96": [2.88, 3.14, 2.09], "O97": [4.88, 6.83, 1.59], "O106": [1.42, 1.99, 6.89]}}, {"charge": "−2", "unpaired_electrons": 0, "carriers": "on or beside the defect", "lowest_of_the_charges_tried_at_fermi_levels": "above 4.92 eV", "formation_energy_in_hse06_ev": 15.56, "formation_energy_in_r2scan_ev": 14.2, "correction_included_in_hse06_ev": 0.32, "O_atoms_that_moved_over_1.2_angstrom_and_may_have_moved_the_defect": 1, "unpaired_electrons_tried_in_either_method": [0], "starts": {"HSE06": 1, "r²SCAN": 31}, "largest_force_ev_per_angstrom": 0.012, "relaxed_positions_of_atoms_that_moved_over_0.15_angstrom": {"Hf5": [3.17, 10.69, 6.83], "Hf13": [4.67, 2.15, 1.8], "Hf17": [12.47, 8.74, 8.14], "Hf19": [3.3, 5.33, 1.39], "La25": [11.71, 6.63, 1.76], "La26": [2.98, 8.37, 11.23], "La28": [0.04, 11.87, 7.22], "La33": [2.54, 8.24, 3.93], "O52": [2.14, 7.11, 1.43], "O61": [3.68, 8.97, 6.14], "O62": [1.8, 10.17, 2.64], "O63": [4.72, 9.31, 3.51], "O66": [1.6, 10.22, 8.03], "O78": [10.08, 10.64, 6.72], "O79": [1.42, 0.9, 0.99], "O83": [5.01, 6.18, 5.83], "O86": [3.23, 5.79, 3.45], "O88": [1.34, 4.69, 0.78], "O95": [2.08, 7.58, 8.97], "O96": [2.9, 3.19, 2.09], "O97": [4.9, 6.83, 1.59], "O106": [1.37, 2.01, 6.87]}}]}